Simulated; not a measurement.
{"formula": "Bi1.5Cr0.5S3", "space_group": "P1", "property": "random alloy", "of": {"alloy": "(Bi1-xCrx)2S3", "x": 0.25}, "method": {"name": "r²SCAN+rVV10 on a special quasirandom cell of 60 atoms, at 0 K and without the entropy of mixing; the gap is HSE06's without spin–orbit coupling, from that cell's highest filled level to its lowest empty one", "program": "The DFT code, and icet 4.0 for the arrangement", "known_error": "In our tests on 44 magnetic insulators of 3d metals, HSE06 missed the measured gap, mostly an edge of absorption, by 0.7 eV on average, and was usually too wide."}, "notes": ["The gap is that of one small arrangement, whose outermost levels may lie on a few atoms, so it can differ in a larger cell.", "Without a U, r²SCAN's gap in a compound with moments on an open d shell can be several times too narrow, or missing.", "HSE06 can hold up the moments of an open d shell, and open a false gap in a compound that is really a metal, or make a real gap far too wide.", "r²SCAN+rVV10 can choose the wrong magnetic order for an end member, or give one to a crystal that really has none.", "Spin–orbit coupling is left out, which may narrow the gap.", "Cr could take 8 kinds of site, and which it prefers wasn't sought."], "caution": "Some of these results are doubtful; see the notes after them.", "values": {"band_gap_eV": 1.23, "mixing_energy_meV_per_atom": 48.6, "interaction_parameter_eV_per_shared_site": 0.647, "formation_energy_eV_per_atom": -0.515, "net_spin_moment_μB_per_atom": 0.3, "mean_sizes_of_spin_moments_in_atomic_spheres_μB": {"Cr": 2.79}, "density_g_per_cm3": 6.02, "volume_Å3_per_atom": 24.03, "volume_above_vegards_law_percent": 1.9}, "structure": {"cell": {"a": 3.911, "b": 10.24, "c": 12.008, "alpha": 90, "beta": 90, "gamma": 90}, "sites": [[{"Bi": 0.75, "Cr": 0.25}, "1a", 0, 0, 0], [{"Bi": 0.75, "Cr": 0.25}, "1a", 0, 0.1542, 0.5], [{"Bi": 0.75, "Cr": 0.25}, "1a", 0, 0.3485, 0.1822], [{"Bi": 0.75, "Cr": 0.25}, "1a", 0, 0.8057, 0.6822], [{"Bi": 0.75, "Cr": 0.25}, "1a", 0.5, 0.3057, 0.8861], [{"Bi": 0.75, "Cr": 0.25}, "1a", 0.5, 0.5, 0.5683], [{"Bi": 0.75, "Cr": 0.25}, "1a", 0.5, 0.6542, 0.0683], [{"Bi": 0.75, "Cr": 0.25}, "1a", 0.5, 0.8485, 0.3861], ["S", "1a", 0, 0.0048, 0.3256], ["S", "1a", 0, 0.1494, 0.8256], ["S", "1a", 0, 0.3673, 0.6571], ["S", "1a", 0, 0.4688, 0.9891], ["S", "1a", 0, 0.6854, 0.4891], ["S", "1a", 0, 0.7869, 0.1571], ["S", "1a", 0.375, 0.8673, 0.9112], ["S", "1a", 0.5, 0.1854, 0.0792], ["S", "1a", 0.5, 0.2869, 0.4112], ["S", "1a", 0.5, 0.5048, 0.2427], ["S", "1a", 0.5, 0.6494, 0.7427], ["S", "1a", 0.5, 0.9688, 0.5792]], "relaxed_in": "r²SCAN+rVV10", "starting_structure": "one between the relaxed Bi2S3 and Cr2S3, both begun in the structure of Bi2S3, which is a measured one from the Crystallography Open Database"}, "ground_state": {"method": "r²SCAN+rVV10", "program": "dft", "energy_above_hull_meV_per_atom": 92}, "notes_on_the_results": {"notes": ["The cell didn't keep the structure that is given, since its atoms moved up to 1.3 Å from their sites, so its values are those of a distorted form.", "Cr2S3 relaxes far from this structure, into space group Pmc2_1, and the mixing energy and Vegard's law are taken from that form.", "Among measured and predicted phases the hull is of Bi2S3 (Pnma) and BiCrS3 (Pnma), and lies 43 meV per atom below those end members.", "The cell's spins were started in the ferromagnetic order that was found for Cr2S3. No other start was tried, so a lower state may exist, and a real alloy's spins may be disordered. The mixing energy is taken from each end member's own lowest state, which for Bi2S3 has no moments.", "The structure is the supercell's average, in Bi2S3's symmetry, and the atoms lie up to 1.27 Å from its sites. A learned potential took the relaxation's first steps, and DFT finished it.", "The formation energy is relative to rhombohedral Bi, antiferromagnetic bcc Cr and orthorhombic S₈."]}, "run_times": {"this_property": ["r²SCAN+rVV10 single point, 2 runs (20 atoms): 8 s (12 k-points) and 31 s (20 k-points, spin-polarised) on 4 vCPUs.", "r²SCAN+rVV10 relaxation (20 atoms, 20 k-points, 7 steps): 17 s on 4 vCPUs (AMD EPYC 9R45).", "r²SCAN+rVV10 relaxation (20 atoms, 90 k-points, 2 steps): 17 s on 16 vCPUs (AMD EPYC).", "r²SCAN+rVV10 single point with band energies, 3 runs (20 atoms, 20 k-points): from 5 s (bands at 22 k-points) to 8 s (bands at 59 k-points) on 16 vCPUs (AMD EPYC), summing to 20 s.", "r²SCAN+rVV10 single point with band energies, 2 runs (20 atoms, 20 k-points, bands at 10 k-points): 9 to 11 s each on 4 vCPUs (AMD EPYC).", "r²SCAN+rVV10+SOC single point with band energies, 2 runs (20 atoms, 12 k-points): 13 s (bands at 16 k-points) and 18 s (with a search for the band edges over many further k-points) on 16 vCPUs (AMD EPYC).", "The learned potential PET-OMat, first guess at the structure, which DFT may not use (20 atoms): 22 s on 4 vCPUs (AMD EPYC).", "r²SCAN+rVV10 single point, 4 runs (20 atoms): from 9 s (36 k-points, light settings) to 22 s (20 k-points, spin-polarised) on 4 vCPUs (AMD EPYC), summing to 67 s.", "r²SCAN+rVV10 single point, 79 runs (spin-polarised): from 7 s (20 atoms, 36 k-points, light settings) to 6.3 min (60 atoms, 72 k-points) on 16 vCPUs (AMD EPYC), summing to 22 min.", "r²SCAN+rVV10 relaxation, 21 runs (spin-polarised): from 10 s (20 atoms, 36 k-points, 2 steps) to 8.4 min (60 atoms, 36 k-points, 7 steps) on 16 vCPUs (AMD EPYC), summing to 24 min.", "r²SCAN+rVV10 single point with band energies, 6 runs (spin-polarised): from 51 s (20 atoms, 224 k-points, bands at 9 k-points) to 15 min (60 atoms, 72 k-points, bands at 97 k-points) on 16 vCPUs (AMD EPYC), summing to 28 min.", "The learned potential PET-OMat, relaxations of the shaken end members, with the choice of their supercell (60 atoms): 50 s on 4 vCPUs (AMD EPYC).", "icet and the learned potential PET-OMat, search for a special quasirandom structure, and its relaxation to start DFT from (60 atoms): 86 s on 4 vCPUs (AMD EPYC).", "r²SCAN+rVV10 relaxation, unconverged (60 atoms, 36 k-points, spin-polarised, 6 steps): 8.1 min on 16 vCPUs (AMD EPYC).", "HSE06 single point with band energies (60 atoms, 4 k-points, bands at 3 k-points, spin-polarised): 5.5 min on 32 vCPUs (AMD EPYC).", "Together these used 25 vCPU-hours.", "Of these, the runs added for a random alloy's supercell (methods run: r²SCAN+rVV10, a learned potential, HSE06) used 25 vCPU-hours.", "A calculation may also rest on runs that weren't added for it.", "Its runs, timed or not, include those on its pure end members."]}}